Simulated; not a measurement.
{"formula": "ZrMn6Al6", "space_group": "Imm2", "property": "altermagnetism and spin splitting", "method": {"name": "r²SCAN", "program": "dft", "known_error": "Its classing of a given order agreed with a second analysis for all 137 antiferromagnets in our tests, so it is as sure as the calculated order and structure."}, "notes": ["The remaining notes are on the crystal's structure and ground state.", "r²SCAN can give a metal moments that are too large, or that the real one lacks, and can choose the wrong order.", "r²SCAN's large moments on Mn made several metals' volumes over 5% too large in our tests."], "structure": {"cell": {"a": 8.643, "b": 8.857, "c": 5.069}, "sites": [["Zr", "2a", 0, 0, 0], ["Mn", "4c", 0.2371, 0, 0.4984], ["Mn", "8e", 0.2487, 0.2541, 0.7658], ["Al", "4c", 0.3412, 0, 0.9822], ["Al", "4d", 0, 0.1834, 0.5147], ["Al", "4d", 0, 0.348, 0.0299]], "relaxed_in": "r²SCAN", "starting_structure": "a calculated one from the Materials Project"}, "values": {"is_altermagnet": false, "largest_spin_moment_within_a_sphere_μB": 3.0, "best_other_order_less_best_altermagnet_meV_per_magnetic_atom": -53}, "ground_state": {"method": "r²SCAN", "program": "dft", "energy_above_hull_meV_per_atom": 56, "magnetic_order": "antiferromagnetic"}, "notes_on_the_results": {"notes": ["In the calculated order, spins are opposed in all of the Mn1–Mn2 pairs at 2.48 Å and in all of the Mn2–Mn2 pairs at 2.54 Å. An element's sites are numbered as they come in the structure. The real crystal's pattern can be another.", "It isn't an altermagnet, since a translation takes one spin's atoms to the other's, which makes the two spins' bands the same at every k-point. Of the orders that were searched, the best altermagnet lies 53 meV per Mn higher. That compares the best order of each sort on the structure and k-points of the search's rougher runs, and so leaves out what each gains by relaxing.", "The remaining notes are on the crystal's structure and ground state.", "The crystal's relaxation began in space group Immm with 13 atoms in the primitive cell, and didn't keep that symmetry."]}}